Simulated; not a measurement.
{"formula": "MnAl6", "space_group": "Cmcm", "property": "electric field gradients and quadrupole couplings", "method": {"name": "r²SCAN", "program": "dft", "known_error": "In our tests on 74 crystals, none a known magnet or with a U, 83 quadrupole couplings lay typically 10% from the measured ones, but small ones can be far off, and in four salts with nearly degenerate d orbitals Fe's Mössbauer splittings were mostly 1.6 to 3 times too large."}, "notes": ["The gradients are for atoms at rest. Vzz is the tensor's principal value of largest size. A coupling is the size of eQVzz/h, for the isotope's tabulated quadrupole moment Q (Stone, IAEA, INDC(NDS)-0833, 2021). A site's number counts its element's sites in the structure's order.", "The gradients are those of the magnetic state, whose order, uneven filling of the orbitals or slight distortion can give a site a gradient or an asymmetry that the structure's symmetry forbids. Where it makes a site's atoms differ, the largest is given. An NQR line leaves out the hyperfine field of that order, which would split it.", "The remaining notes are on the crystal's structure and ground state.", "r²SCAN can give a metal moments that are too large, or that the real one lacks, and can choose the wrong order."], "caution": "Some of these results are doubtful; see the notes after them.", "values": {"sites": {"Mn": {"Vzz_1e21_V_per_m2": 1.14, "asymmetry": 0.33, "isotope": "55Mn", "quadrupole_coupling_size_MHz": 9.06, "highest_NQR_line_MHz": 2.66}, "Al1": {"Vzz_1e21_V_per_m2": 2.64, "asymmetry": 0.62, "Vzz_axis": "along b", "isotope": "27Al", "quadrupole_coupling_size_MHz": 9.36, "highest_NQR_line_MHz": 2.63}, "Al2": {"Vzz_1e21_V_per_m2": -2.92, "asymmetry": 0.29, "Vzz_axis": "along its bonds to Al and Mn", "isotope": "27Al", "quadrupole_coupling_size_MHz": 10.3, "highest_NQR_line_MHz": 3.05}, "Al3": {"Vzz_1e21_V_per_m2": -3.63, "asymmetry": 0.21, "Vzz_axis": "at 14° to its shortest bond (to Mn)", "isotope": "27Al", "quadrupole_coupling_size_MHz": 12.9, "highest_NQR_line_MHz": 3.83}}}, "structure": {"cell": {"a": 7.502, "b": 6.427, "c": 8.815}, "sites": [["Mn", "4c", 0, 0.0382, 0.25], ["Al", "8e", 0.1748, 0, 0], ["Al", "8f", 0, 0.3581, 0.1001], ["Al", "8g", 0.1835, 0.7111, 0.25]], "relaxed_in": "r²SCAN", "starting_structure": "a calculated one from the Materials Project"}, "ground_state": {"method": "r²SCAN", "program": "dft", "energy_above_hull_meV_per_atom": 16, "magnetic_order": "antiferromagnetic"}, "notes_on_the_results": {"notes": ["By Löwdin's projections, Al1's p orbital along the axis of Vzz holds 0.65 electrons, and the two across it 0.78 each on average; Al2's p orbital along the axis of Vzz holds 0.79 electrons, and the two across it 0.67 each on average; Al3's p orbital along the axis of Vzz holds 0.82 electrons, and the two across it 0.62 each on average. These counts move charge from anions to cations, so they compare only between sites with like neighbours, and to about 0.03 electron. They can explain a change of tens of percent in a gradient, but no smaller one.", "At Mn, a coarser mesh of k-points may change the gradient by up to a quarter, or by 0.04 × 10²¹ V/m² where it is small."]}, "run_times": {"this_property": ["r²SCAN single point with electric field gradients, 2 runs (14 atoms, spin-polarised): 21 s (500 k-points) and 34 s (980 k-points) on 16 vCPUs (AMD EPYC).", "r²SCAN single point (14 atoms, 500 k-points, spin-polarised): 52 s on 16 vCPUs (Intel Xeon).", "Together these used 29 vCPU-minutes."]}}